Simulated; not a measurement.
{"fragment": "CH2CHC(O)CHCHCHC", "formula": "C7H6O", "face": "Rh(111)", "about": "Part of a network of reactions for the thermal atomic layer deposition of Rh on itself. The slab was cut from the crystal at rev-vdW-DF2's lattice (a = 3.811 Å), and is 6.6 Å thick, with its lowest 50% of atoms held. In rev-vdW-DF2's tests of this slab with Cl, CO and an adatom, a finer k-mesh than the energies' moved an energy of adsorption by up to 0.01 eV (0.6%), a wider cell (where the site was the same) by 0.04 eV (2.1%), and more held layers by 0.06 eV (3.0%), where the percentages are of those energies' mean size. The clean slab has no moment in rev-vdW-DF2, but r²SCAN+rVV10 has a magnetic state that is 3 meV an atom lower, which isn't used.", "method": "Plane-wave PAW DFT. rev-vdW-DF2 made the structures and vibrations, from starts that learned potentials proposed, and r²SCAN+rVV10, optB88-vdW and RPBE are single points on those structures. optB88-vdW is close kin to rev-vdW-DF2, so their agreement shows little, and RPBE has no dispersion, so it binds large fragments too weakly. A star marks what is adsorbed. Each fragment is alone in its cell on a clean face, where a film that grows is crowded and rough. Energies are electronic, with no zero-point energy unless they say so. The slab is Rh64, with its lowest 32 atoms held, in a cell of 1.01 nm² by 22.5 Å, with a dipole correction. Its k-mesh is 2×2 shifted for structures and 3×3 shifted for energies, which are extrapolated from a Gaussian smearing of 0.2 eV. Each energy had a search for lower electronic states. rev-vdW-DF2's also tested for a magnet, and the other methods have spin only where it found one. Free molecules and solids were relaxed in rev-vdW-DF2 too, in cells and meshes of their own, and each method has one cutoff for them and the slab. Atoms count as bonded within 1.22 times the sum of their covalent radii plus 0.1 Å, and hollows of different stacking aren't told apart. Wavenumbers are with the slab held still, so by the reduced mass the stretch of a bond to one of its atoms is too low, by up to about half where that atom is much the lighter.", "search": "The learned potential PET-MAD relaxed 112 starts, which were made by docking it at random sites. It then tried 96 changes to the lowest. Another learned potential relaxed 144 more starts. DFT relaxed 5 of the proposed structures.", "known_errors": ["Against 9 binding energies of H, O and small molecules on Ru, Rh and Ir, derived from measurements, the mean absolute error was 0.33 eV (29% of the mean size) in rev-vdW-DF2, 0.49 (43%) in r²SCAN+rVV10, 0.33 (29%) in optB88-vdW and 0.29 (25%) in RPBE. In rev-vdW-DF2, all of them were too strong. RPBE's error is mostly that of NH₃ and two alkanes, which it binds too weakly or not at all. In rev-vdW-DF2, 7 differences between them of over 0.2 eV (0.61 on average) were 25% off, and 100% had the right sign. So rev-vdW-DF2 missed our pass mark (0.2 eV and 25%, with differences under 50% off and 85% right in sign). Trends between faces are barely tested. No measured case had a halogen, a precursor or a large ligand, or was on Mo or a compound.", "A random 75 early fragments were searched again, about three times as hard and from another seed. In rev-vdW-DF2 that found a state over 0.1 eV lower (3% of a mean formation energy) in 6 of them, by at most 0.8 eV. The larger ones among them had had about 50 to 65 starts on PET-MAD, where later ones have 112."], "first_starts_that_became_something_else_on_PET-MAD": {"CH2CHC(O)CHCHCCH*": 2, "CH2CHC(O)CHCHCC* + H*": 1, "CH2CHC(O)CH(C)CHCH*": 1, "cyclo[C(O)CH(CH2)CCHCHCH]*": 1}, "formation_energy_eV": {"reaction": "7 CH4(g) + H2O(g) → CH2CHC(O)CHCHCHC* + 12 H2(g)", "rev-vdW-DF2": 6.27, "r²SCAN+rVV10": 6.8, "optB88-vdW": 6.36, "RPBE": 9.4, "range": "3.13 eV, 43% of their mean size (0.53 eV without RPBE)", "signs": "agree"}, "in_rev-vdW-DF2": {"bonded": "C to 3 Rh; C to 1 Rh (×6); O to 1 Rh", "bonds_to_the_slab_Å": {"C1–Rh(s)": [1.95, 1.97, 2.02], "C2–Rh(s)": [2.21], "C4–Rh(s)": [2.25], "C6–Rh(s)": [2.19], "C8–Rh(s)": [2.16], "O9–Rh(s)": [2.15], "C10–Rh(s)": [2.23], "C12–Rh(s)": [2.13]}, "own_bonds_Å": {"C1–C2": 1.42, "C2–C4": 1.47, "C4–C6": 1.43, "C6–C8": 1.48, "C8–O9": 1.34, "C8–C10": 1.44, "C10–C12": 1.46}, "bader_charge_e": -0.81, "bader_charges_e": {"C1": -0.32, "C2": -0.04, "C4": -0.05, "C6": -0.07, "C8": 0.56, "O9": -0.99, "C10": -0.08, "C12": -0.1}, "work_function_eV": {"clean": 5.43, "with_it": 4.57}, "d_band_centre_of_the_bonded_atoms_when_clean_eV": -1.77, "largest_move_of_a_slab_atom_Å": 0.24, "wavenumbers_cm-1": "118 133 178 256 280 327 332 346 380 415 453 477 489 520 600 623 664 743 765 808 810 843 909 931 943 1018 1072 1153 1167 1179 1275 1342 1355 1381 1410 1420 2966 3021 3024 3034 3045 3046", "poses_and_their_eV_above_it_on_the_structures_mesh": [["C to 3 Rh; C to 1 Rh (×6); O to 1 Rh", 0.0], ["C to 3 Rh; C to 1 Rh (×5); O to 1 Rh", 0.03], ["C to 3 Rh; C to 1 Rh (×6); O to 1 Rh", 0.04], ["C to 3 Rh; C to 1 Rh (×5); O to 1 Rh", 0.08], ["C to 3 Rh; C to 1 Rh (×6); O to 1 Rh", 0.09]], "structure_Å": "C1 0.00 0.00 1.22; C2 -1.09 -0.15 2.12; H3 -1.12 -1.02 2.80; C4 -2.14 0.86 2.30; H5 -3.02 0.46 2.81; C6 -2.11 2.28 2.21; H7 -2.98 2.78 2.64; C8 -0.95 3.20 2.02; O9 0.29 2.71 1.88; C10 -1.17 4.62 2.15; H11 -2.16 4.93 2.49; C12 -0.11 5.62 2.17; H13 0.88 5.24 2.45; H14 -0.37 6.55 2.69; Rh(s) -1.41 -0.82 0.04; Rh(s) 1.39 -0.82 0.12; Rh(s) 0.08 1.59 0.06; Rh(s) -2.72 1.55 0.23; Rh(s) -1.39 3.94 0.04; Rh(s) 0.02 6.21 0.13"}, "run_times": ["a search for a fragment's poses with the learned potential PET-MAD (78 atoms): 578 s on 16 vCPUs (Intel Xeon).", "relaxations with a learned potential, and not DFT (78 atoms): 8 s on one shared H100.", "rev-vdW-DF2 relaxation of a slab, 6 runs (64 to 78 atoms): 27 to 107 s each on 16 vCPUs (AMD EPYC, Intel Xeon).", "rev-vdW-DF2 single point on a slab, with a search for lower electronic states, 4 runs (64 to 78 atoms): 21 to 802 s each on 16 vCPUs (AMD EPYC, Intel Xeon).", "r²SCAN+rVV10 single point on a slab, with a search for lower electronic states, 2 runs (64 to 78 atoms): 103 to 173 s each on 16 vCPUs (AMD EPYC).", "optB88-vdW single point on a slab, with a search for lower electronic states, 2 runs (64 to 78 atoms): 43 to 55 s each on 16 vCPUs (AMD EPYC).", "RPBE single point on a slab, with a search for lower electronic states, 2 runs (64 to 78 atoms): 26 to 78 s each on 16 vCPUs (AMD EPYC, Intel Xeon).", "rev-vdW-DF2 force constants of an adsorbate by finite differences in the DFT code, 3 runs (78 atoms): 415 to 543 s each on 16 vCPUs (AMD EPYC)."]}